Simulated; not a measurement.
{"formula": "Co3Ni", "space_group": "I4/mmm", "property": "magnetic moments under pressure", "method": {"name": "r²SCAN, from cells of slightly less and more volume with the shape and atoms relaxed, at 0 K", "program": "dft", "known_error": "In our tests of r²SCAN on three strongly magnetic metals, the net moment's fall with pressure was within 12% of the measured one in two of them, but three times too small in YFe₂, and in 29 crystals whose d ln m/d ln V was 1 or more, another meta-GGA found no magnetic order in half, and typically differed by a factor of two in the rest."}, "notes": ["The remaining notes are on the crystal's structure and ground state.", "r²SCAN puts the magnetic metals Cr, Fe and Co too low in energy beside many of their compounds, so one that has been made can seem unstable, most of all where that element is among its competing phases.", "r²SCAN can give a metal moments that are too large, or that the real one lacks, and can choose the wrong order."], "caution": "The crystal's structure or ground state is in some doubt; see the notes after the results.", "structure": {"cell": {"a": 3.516, "c": 6.919}, "sites": [["Co", "2a", 0, 0, 0], ["Co", "4d", 0, 0.5, 0.25], ["Ni", "2b", 0, 0, 0.5]], "relaxed_in": "r²SCAN", "starting_structure": "a calculated one from the Open Quantum Materials Database"}, "values": {"log_moment_slope_with_log_volume": 0.44, "hydrostatic_bulk_modulus_GPa": 218}, "ground_state": {"method": "r²SCAN", "program": "dft", "energy_above_hull_meV_per_atom": 17, "magnetic_order": "ferromagnetic"}, "notes_on_the_results": {"notes": ["With 2% less and more volume (steps of 0.02 in ln V), and the shape and atoms relaxed, in the same magnetic order, the pressure changes by +4.55 and −4.16 GPa, which is a bulk modulus of 218 GPa. Each 1% of volume changes a by 0.35% and c by 0.30%.", "The integral of the spin density's size, which is 1.80 μB per atom, changes by −0.93% when squeezed and by +0.84% when stretched, so d ln m/d ln V is 0.44. The net moment changes by −0.052 and +0.045 μB per formula unit.", "The remaining notes are on the crystal's structure and ground state.", "The crystal lies 17 meV per atom above another structure of this formula, one from the Materials Project in space group P6_3/mmc."]}, "run_times": {"this_property": ["r²SCAN relaxation in a fixed cell, 7 runs (4 atoms, 5,488 k-points, spin-polarised, 1 step): 8 to 15 s each on 16 vCPUs (AMD EPYC), summing to 87 s."]}}